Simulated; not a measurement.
{"material": "amorphous Al₀.₆Ti₀.₄O₁.₇ on monolayer MoTe₂", "family": "amorphous insulators on monolayer channels", "design": {"channel": "MoTe2", "host": "Al", "guest": "Ti", "share": 0.4, "nitrogen": 0}, "what": "one cell of amorphous Al₀.₆Ti₀.₄O₁.₇", "formula": "Al26Ti17O73", "method": "Quenched from the melt with the learned potential PET-MAD, which also gave the vibrations, and relaxed with its cell in r²SCAN (our DFT code). The gap with vibrations is from one snapshot, so its difference from the gap at rest is noisy. A gap is at Γ. It passes over one filled level for every 20 anions, and up to as many empty ones that are spread over fewer than ten atoms. The optical permittivity is from r²SCAN in VASP.", "check_against_measurements": {"summary": "This method failed its check, against 20 barriers for holes by photoemission on MoS₂ and WS₂ of one or more layers. A change of insulator was 1.31 eV off (root mean square), where 0.5 was allowed and predicting no change gives 1.28. The values were 1.0 eV off, and the worst, one each of TiO₂ and ZnO, 2.5 eV. Three changes of channel on silica were 0.95 eV off, against 0.57. Six conduction edges by internal photoemission were from 0.4 eV too low to 1.4 eV too high. These figures are from before hydrogen was tethered to the anions in the melt. The channel's gap, which the barrier for electrons subtracts, is unchecked, as are the density, the permittivity and the bonds.", "properties": {}}, "caveats": ["By our own rule, a cell is partly crystallised if its cations' strongest Bragg peak is over half a perfect crystal's. Glassy ones have 0.15 to 0.4 of it, and some lie between.", "The hybrid's gaps of these glasses can miss those of real films by about 2 eV either way. Silica's is 9.9 eV against a measured 8.9 (Afanas'ev and Stesmans, 2000)."], "quench_ps": 13.8, "partly_crystallised": false, "density_g_cm3": 3.142, "optical_permittivity_zz": 3.44, "gap_ev": {"r2scan": 3.526, "hse06": 4.796, "dielectric_dependent_pbe0": 5.985, "dielectric_dependent_pbe0_with_vibrations": 5.663}, "cations": {"Al": {"anions_around": 4.538, "median_bond_angstrom": 1.796}, "Ti": {"anions_around": 5.294, "median_bond_angstrom": 1.921}}, "largest_force_left_ev_angstrom": 0.032, "structure_from_learned_potential": {"lattice_angstrom": [[11.243, 0.0, 0.0], [0.0, 11.243, 0.0], [0.0, 0.0, 11.243]], "sites_fractional": [["O", 0.5299, 0.5895, 0.5142], ["O", 0.8996, 0.2922, 0.6001], ["O", 0.1677, 0.2805, 0.9002], ["O", 0.3493, 0.5523, 0.913], ["Al", 0.0374, 0.5983, 0.1132], ["O", 0.8334, 0.0635, 0.2294], ["O", 0.7883, 0.8405, 0.274], ["Al", 0.3015, 0.9886, 0.817], ["Ti", 0.5839, 0.0316, 0.522], ["Al", 0.366, 0.0905, 0.6078], ["O", 0.2984, 0.5703, 0.2257], ["Al", 0.7143, 0.918, 0.9069], ["Al", 0.0085, 0.5703, 0.8775], ["O", 0.3943, 0.7522, 0.6434], ["Al", 0.7813, 0.9084, 0.6385], ["O", 0.8094, 0.9294, 0.4754], ["Al", 0.7849, 0.6783, 0.7328], ["Ti", 0.1445, 0.3362, 0.0415], ["Al", 0.3888, 0.46, 0.7953], ["Al", 0.4999, 0.8494, 0.717], ["O", 0.8697, 0.3587, 0.3561], ["O", 0.3671, 0.3204, 0.7202], ["O", 0.7151, 0.3742, 0.2114], ["O", 0.7398, 0.569, 0.1273], ["Al", 0.2873, 0.7488, 0.1985], ["Ti", 0.8206, 0.4977, 0.2799], ["O", 0.3181, 0.5585, 0.6942], ["O", 0.7307, 0.5986, 0.8774], ["O", 0.1096, 0.4292, 0.3708], ["O", 0.0199, 0.299, 0.1568], ["O", 0.6084, 0.894, 0.6066], ["Al", 0.6992, 0.4507, 0.8044], ["O", 0.4141, 0.1799, 0.0986], ["Ti", 0.3793, 0.6204, 0.5483], ["Ti", 0.0496, 0.8067, 0.7715], ["O", 0.2366, 0.6314, 0.4501], ["Ti", 0.6783, 0.2878, 0.3502], ["Ti", 0.4174, 0.3108, 0.1806], ["O", 0.9481, 0.1151, 0.0161], ["O", 0.5922, 0.9784, 0.3579], ["O", 0.6965, 0.2931, 0.7377], ["O", 0.742, 0.0718, 0.6378], ["O", 0.2923, 0.3918, 0.0819], ["O", 0.0512, 0.9036, 0.9261], ["O", 0.0829, 0.176, 0.3365], ["Al", 0.3089, 0.0391, 0.1192], ["Ti", 0.9475, 0.0345, 0.8709], ["O", 0.9339, 0.6863, 0.7847], ["O", 0.5311, 0.2747, 0.2998], ["O", 0.9505, 0.4477, 0.8008], ["O", 0.2489, 0.8921, 0.1155], ["O", 0.2838, 0.1942, 0.5106], ["Ti", 0.0817, 0.6612, 0.5102], ["Al", 0.7507, 0.0011, 0.3461], ["O", 0.6461, 0.1481, 0.0557], ["O", 0.7317, 0.5379, 0.6693], ["Ti", 0.0225, 0.118, 0.1592], ["O", 0.5013, 0.4505, 0.1063], ["O", 0.7783, 0.0588, 0.8699], ["O", 0.7149, 0.1476, 0.4316], ["O", 0.934, 0.6505, 0.0078], ["Al", 0.8566, 0.924, 0.1586], ["Al", 0.5008, 0.0833, 0.9982], ["O", 0.8109, 0.8633, 0.0199], ["Al", 0.6557, 0.4405, 0.0841], ["O", 0.4232, 0.0012, 0.4879], ["O", 0.1359, 0.3308, 0.6564], ["O", 0.3393, 0.4421, 0.4961], ["O", 0.5381, 0.1886, 0.8705], ["O", 0.5143, 0.1716, 0.6101], ["O", 0.9587, 0.5487, 0.2345], ["O", 0.1318, 0.7163, 0.1391], ["O", 0.2973, 0.3135, 0.2963], ["O", 0.0119, 0.9396, 0.1644], ["Al", 0.1061, 0.8597, 0.07], ["Al", 0.2783, 0.3322, 0.5883], ["Al", 0.5261, 0.2723, 0.7356], ["Ti", 0.7668, 0.681, 0.0121], ["O", 0.4672, 0.9586, 0.1358], ["O", 0.7586, 0.5949, 0.403], ["Al", 0.9935, 0.4061, 0.6586], ["Ti", 0.301, 0.6974, 0.803], ["O", 0.3192, 0.0616, 0.2839], ["Al", 0.6726, 0.5282, 0.5242], ["O", 0.0847, 0.4887, 0.0105], ["Al", 0.1426, 0.2138, 0.7638], ["O", 0.1404, 0.6607, 0.8467], ["O", 0.5405, 0.4328, 0.7875], ["O", 0.3683, 0.8097, 0.3156], ["Al", 0.4316, 0.9507, 0.3244], ["Ti", 0.6964, 0.2023, 0.9233], ["O", 0.423, 0.984, 0.7199], ["Al", 0.3668, 0.5413, 0.0727], ["O", 0.8011, 0.7484, 0.589], ["O", 0.2443, 0.1029, 0.7221], ["O", 0.3869, 0.7027, 0.0799], ["O", 0.7137, 0.8198, 0.7843], ["O", 0.1717, 0.1303, 0.1069], ["O", 0.618, 0.7515, 0.0407], ["O", 0.2277, 0.8517, 0.7977], ["Ti", 0.2558, 0.477, 0.3552], ["O", 0.5685, 0.9546, 0.9308], ["O", 0.6724, 0.3702, 0.4926], ["O", 0.3484, 0.0309, 0.9564], ["Al", 0.0159, 0.318, 0.315], ["Ti", 0.7602, 0.227, 0.5958], ["Al", 0.2408, 0.1737, 0.3589], ["O", 0.7103, 0.3734, 0.9527], ["O", 0.0151, 0.5354, 0.5737], ["O", 0.0074, 0.142, 0.7791], ["Ti", 0.4831, 0.8287, 0.0249], ["O", 0.9251, 0.9167, 0.7327], ["O", 0.9797, 0.7344, 0.4044], ["O", 0.4431, 0.7789, 0.8563], ["O", 0.1023, 0.7725, 0.6203], ["Ti", 0.8279, 0.7661, 0.4222]]}, "structure_after_r2scan": {"lattice_angstrom": [[11.344, -0.017, -0.124], [-0.017, 11.092, -0.084], [-0.124, -0.084, 11.27]], "sites_fractional": [["O", 0.5289, 0.5914, 0.5142], ["O", 0.8976, 0.2905, 0.5996], ["O", 0.1736, 0.281, 0.8951], ["O", 0.3481, 0.5508, 0.9126], ["Al", 0.0369, 0.5946, 0.116], ["O", 0.8217, 0.0638, 0.2309], ["O", 0.7901, 0.8374, 0.2755], ["Al", 0.3033, 0.9894, 0.8154], ["Ti", 0.5822, 0.0279, 0.5223], ["Al", 0.366, 0.0895, 0.6064], ["O", 0.2957, 0.5668, 0.2224], ["Al", 0.7149, 0.922, 0.9102], ["Al", 0.0105, 0.5697, 0.8793], ["O", 0.3906, 0.7538, 0.6438], ["Al", 0.7794, 0.9089, 0.6405], ["O", 0.8045, 0.9297, 0.4779], ["Al", 0.7854, 0.681, 0.7355], ["Ti", 0.1483, 0.3325, 0.0382], ["Al", 0.3864, 0.4598, 0.7939], ["Al", 0.4987, 0.8487, 0.717], ["O", 0.8718, 0.3547, 0.3541], ["O", 0.366, 0.3191, 0.717], ["O", 0.7142, 0.3734, 0.212], ["O", 0.743, 0.5695, 0.1304], ["Al", 0.2851, 0.7496, 0.1962], ["Ti", 0.8225, 0.496, 0.2805], ["O", 0.3155, 0.5592, 0.6935], ["O", 0.7327, 0.6027, 0.8774], ["O", 0.1124, 0.425, 0.3753], ["O", 0.0241, 0.3, 0.1551], ["O", 0.605, 0.89, 0.6074], ["Al", 0.6932, 0.4563, 0.804], ["O", 0.4213, 0.1762, 0.1007], ["Ti", 0.379, 0.6207, 0.5478], ["Ti", 0.0498, 0.806, 0.7728], ["O", 0.235, 0.6314, 0.4504], ["Ti", 0.6799, 0.2861, 0.3502], ["Ti", 0.4186, 0.3116, 0.1823], ["O", 0.9546, 0.119, 0.0149], ["O", 0.5895, 0.9718, 0.36], ["O", 0.6944, 0.2972, 0.7376], ["O", 0.737, 0.0721, 0.6402], ["O", 0.296, 0.3876, 0.0778], ["O", 0.0482, 0.9028, 0.927], ["O", 0.0868, 0.1741, 0.3302], ["Al", 0.3156, 0.0369, 0.1184], ["Ti", 0.9481, 0.0363, 0.8694], ["O", 0.9346, 0.686, 0.787], ["O", 0.5315, 0.2781, 0.3019], ["O", 0.9576, 0.4445, 0.8001], ["O", 0.2445, 0.8938, 0.1131], ["O", 0.283, 0.1923, 0.5083], ["Ti", 0.0812, 0.6603, 0.5096], ["Al", 0.746, 0.9978, 0.3469], ["O", 0.6455, 0.1597, 0.0513], ["O", 0.7283, 0.5404, 0.6702], ["Ti", 0.0348, 0.1199, 0.1554], ["O", 0.5016, 0.4514, 0.1085], ["O", 0.7798, 0.0625, 0.8731], ["O", 0.7115, 0.1456, 0.4333], ["O", 0.9347, 0.6488, 0.01], ["Al", 0.856, 0.9258, 0.1634], ["Al", 0.5016, 0.0939, 0.9871], ["O", 0.8098, 0.8639, 0.0234], ["Al", 0.6542, 0.4421, 0.0867], ["O", 0.4227, 0.9975, 0.488], ["O", 0.1354, 0.3294, 0.6517], ["O", 0.3398, 0.4411, 0.4955], ["O", 0.5385, 0.1922, 0.8646], ["O", 0.5132, 0.1718, 0.6076], ["O", 0.9613, 0.5433, 0.2361], ["O", 0.1292, 0.7165, 0.1425], ["O", 0.2978, 0.3132, 0.2932], ["O", 0.0106, 0.9422, 0.1656], ["Al", 0.102, 0.8586, 0.0709], ["Al", 0.2762, 0.3325, 0.5856], ["Al", 0.5255, 0.2755, 0.7311], ["Ti", 0.7687, 0.6825, 0.0161], ["O", 0.4631, 0.9451, 0.1461], ["O", 0.758, 0.5931, 0.4041], ["Al", 0.9944, 0.4056, 0.6571], ["Ti", 0.3001, 0.6975, 0.8051], ["O", 0.3224, 0.0609, 0.2826], ["Al", 0.6714, 0.5308, 0.5234], ["O", 0.0877, 0.4876, 0.0118], ["Al", 0.1432, 0.2128, 0.759], ["O", 0.1407, 0.6608, 0.8478], ["O", 0.5371, 0.4374, 0.7846], ["O", 0.3613, 0.805, 0.32], ["Al", 0.4303, 0.9449, 0.3235], ["Ti", 0.6982, 0.2093, 0.9204], ["O", 0.4242, 0.9858, 0.7219], ["Al", 0.3661, 0.5399, 0.072], ["O", 0.8007, 0.7483, 0.5912], ["O", 0.2441, 0.1007, 0.7186], ["O", 0.3844, 0.7031, 0.0799], ["O", 0.7148, 0.8244, 0.7854], ["O", 0.1805, 0.1356, 0.102], ["O", 0.6183, 0.7463, 0.0418], ["O", 0.2273, 0.8526, 0.8005], ["Ti", 0.2549, 0.4787, 0.3549], ["O", 0.5717, 0.9572, 0.9408], ["O", 0.6742, 0.371, 0.4924], ["O", 0.3539, 0.0294, 0.956], ["Al", 0.0164, 0.3176, 0.3126], ["Ti", 0.7577, 0.2285, 0.5965], ["Al", 0.2437, 0.1732, 0.3558], ["O", 0.7076, 0.3807, 0.9524], ["O", 0.0128, 0.5347, 0.5716], ["O", 0.0092, 0.1426, 0.7784], ["Ti", 0.4855, 0.8274, 0.0274], ["O", 0.9244, 0.9173, 0.733], ["O", 0.9776, 0.7347, 0.4061], ["O", 0.4447, 0.7791, 0.8559], ["O", 0.102, 0.7722, 0.6218], ["Ti", 0.827, 0.7643, 0.4248]]}, "run_times": ["r²SCAN and HSE06 on the channel in our DFT code, 2 runs (3 to 12 atoms): 17 to 235 s each on 16 vCPUs (AMD EPYC, Intel Xeon).", "melt, quench and vibrations of the glass with PET-MAD, 6 runs (116 atoms): 2,642 to 3,675 s each on 4 vCPUs (AMD EPYC).", "r²SCAN relaxation of the glass in our DFT code, 6 runs (116 atoms): 158 to 396 s each on 16 vCPUs (AMD EPYC, Intel Xeon).", "levels of the glass in our DFT code, once with HSE06 and twice with dielectric-dependent PBE0, 6 runs (116 atoms): 231 to 496 s each on 16 vCPUs (AMD EPYC, Intel Xeon).", "melt and quench of the film with PET-MAD, 16 runs (166 atoms): 1,756 to 3,753 s each on 4 vCPUs (AMD EPYC, Intel Xeon).", "relaxation of the sheet on the film with PET-MAD and D3, 16 runs (202 atoms): 472 to 1,254 s each on 4 vCPUs (AMD EPYC).", "r²SCAN+rVV10 relaxation of the stack in our DFT code, 16 runs (202 atoms): 132 to 558 s each on 16 vCPUs (AMD EPYC, Intel Xeon)."]}